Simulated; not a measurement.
{"formula": "Nb3Mn8Si", "space_group": "P3m1", "property": "orbital make-up of the electronic states", "method": {"name": "r²SCAN, with Löwdin's projections of the states", "program": "our DFT code", "known_error": "In our tests on 61 crystals, our DFT code and VASP agreed within 0.05 eV on a centre and 1 point on a share nine times in ten, but another choice of orbitals often changes a share by 10 to 60% of itself, and typically moves a centre by 0.1 eV, or by 0.3 for an early metal's d and 0.7 for a metal's p."}, "notes": ["Our DFT code projects the states on free atoms' orbitals, made orthogonal by Löwdin's method, and our own script averages over energy, so counts and shares are approximate.", "A shell's centre is the mean energy of the middle 80% of its filled states, over all its element's atoms, and its marks are the means around their 10% and 90% points. Its count includes its share of the bonds, so a formally empty shell has one too.", "Energies are from the Fermi level, and states are counted down to −12 eV, or −17 for Nb 4d and Si 3p. A shell may have gaps between its marks, so its centre is a mean and needn't be a level. Weight in a distant band can pull a mark far out, and the centre too.", "Densities of states are of both spins, and are converged to about 5%, except beside narrow peaks and in dips. Those at the Fermi level are averaged over about 0.1 eV, so beside a steep edge they take in its tail.", "The rest of the states lies in shells that aren't named, such as most elements' outer s, or in no orbital, as between the atoms. Most metals' empty p shells aren't projected on, so their neighbours' counts and shares take in part of that weight.", "The remaining notes are on the crystal's structure and ground state.", "r²SCAN can give a metal moments that are too large, or that the real one lacks, and can choose the wrong order."], "caution": "The crystal's structure or ground state is in some doubt; see the notes after the results.", "values": {"filled_shells": {"Nb 4d": {"electrons_per_atom": 4.4, "centre_eV": -2.27, "lower_mark_eV": -4.6, "upper_mark_eV": -0.5}, "Mn 3d": {"electrons_per_atom": 5.8, "centre_eV": -2.65, "lower_mark_eV": -4.3, "upper_mark_eV": -0.8}, "Si 3p": {"electrons_per_atom": 3.1, "centre_eV": -4.11, "lower_mark_eV": -6.1, "upper_mark_eV": -1.3}}, "states_at_the_fermi_level_per_eV_per_atom": 0.75, "mean_states_per_eV_per_atom_in_ranges_from_the_fermi_level": {"−1.5 to 0 eV": 0.94, "−0.3 to 0 eV": 0.71, "0 to 0.3 eV": 0.78, "0 to 1.5 eV": 1.01}, "shares_at_the_fermi_level_percent": {"Mn 3d": 58, "Nb 4d": 29, "Si 3p": 2, "the rest": 11}, "states_at_the_fermi_level_per_eV_per_atom_of_its_element": {"Nb 4d": 0.86, "Mn 3d": 0.65, "Si 3p": 0.16}}, "structure": {"cell": {"a": 4.924, "c": 7.883}, "sites": [["Nb", "1a", 0, 0, 0], ["Nb", "1a", 0, 0, 0.3704], ["Nb", "1b", "1/3", "2/3", 0.5158], ["Mn", "1c", "2/3", "1/3", 0.4266], ["Mn", "1c", "2/3", "1/3", 0.9322], ["Mn", "3d", 0.494, 0.506, 0.1792], ["Mn", "3d", 0.8375, 0.1625, 0.6861], ["Si", "1b", "1/3", "2/3", 0.8704]], "relaxed_in": "r²SCAN", "starting_structure": "a calculated one from the Materials Project"}, "ground_state": {"method": "r²SCAN", "program": "our DFT code", "energy_above_hull_meV_per_atom": 150, "magnetic_order": "antiferromagnetic"}, "notes_on_the_results": {"notes": ["Within 1.5 eV of the Fermi level the density of states, per eV and atom and averaged over about 0.1 eV, is highest (1.25) at +1.20 eV. Within 1.5 eV of the Fermi level it is lowest (0.67) at −0.15 eV.", "The remaining notes are on the crystal's structure and ground state.", "A non-collinear magnetic order, of which none was calculated, is likely to be lower.", "In its magnetic order, a distortion strains the crystal by up to 1.0% and shifts atoms by up to 0.09 Å, which is averaged out in the structure that is given."]}, "run_times": {"this_property": ["Our DFT code, r²SCAN single point with density of states (24 atoms, 320 k-points, 1,764-point k-mesh for the density of states, spin-polarised): 9.1 min on 16 vCPUs (AMD EPYC)."]}}